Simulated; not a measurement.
{"layers_of": "OH", "formula": "HO", "series": "Only the coverage changes.", "face": "tetragonal MoSi₂(110)", "about": "Part of a network of reactions for the thermal atomic layer deposition of MoSi2 on itself. The slab was cut from the crystal at rev-vdW-DF2's lattice (a = 3.215, c = 7.867 Å), and is 6.8 Å thick, with its lowest 50% of atoms held and Mo and Si outermost. In rev-vdW-DF2 its surface energy is 8% above that of the lowest face that was tried, (112), at chemical potentials midway between those of the film's equilibria with its two neighbouring solids. In rev-vdW-DF2's tests of this slab with Cl, CO and an adatom, a finer k-mesh than the energies' moved an energy of adsorption by up to 0.005 eV (0.2%), a wider cell (where the site was the same) by 0.007 eV (0.3%), and more held layers by 0.04 eV (2.1%), where the percentages are of those energies' mean size. The film is taken to be this form of the crystal, though it may grow in another, or be amorphous.", "method": "Plane-wave PAW DFT in our DFT code. rev-vdW-DF2 made the structures and vibrations, from starts that learned potentials proposed, and r²SCAN+rVV10, optB88-vdW and RPBE are single points on those structures. optB88-vdW is close kin to rev-vdW-DF2, so their agreement shows little. RPBE has no dispersion, so it binds large fragments too weakly, to the slab and to each other. A star marks what is adsorbed. Energies are electronic, with no zero-point energy unless they say so. PET-MAD ran with D3 dispersion. The slab is Mo28Si56, with its lowest 42 atoms held, in a cell of 1.25 nm² by 22.5 Å, with a dipole correction. Its k-mesh is 2×2 shifted for structures and 3×3 for energies, which are extrapolated from a Gaussian smearing of 0.2 eV. Each energy had a search for lower electronic states. rev-vdW-DF2's also tested for a magnet, and the other methods have spin only where it found one. Each layer is the lowest that was found with every copy whole and touching the slab, and with no atom of the slab over about 1.8 Å from its site. It has to repeat with the cell, so an order that doesn't fit is missed. Copies may not come within bonding distance, of about 1.25 single bonds, except by metal, Si or B atoms, or as bare P. Nothing here tests a layer against breaking up, or against a compound of the film.", "known_errors": ["Against 9 binding energies of H, O and small molecules on Ru, Rh and Ir, derived from measurements, the mean absolute error was 0.33 eV (29% of the mean size) in rev-vdW-DF2, 0.49 (43%) in r²SCAN+rVV10, 0.33 (29%) in optB88-vdW and 0.29 (25%) in RPBE. In rev-vdW-DF2, all of them were too strong. RPBE's error is mostly that of NH₃ and two alkanes, which it binds too weakly or not at all. In rev-vdW-DF2, 7 differences between them of over 0.2 eV (0.61 on average) were 25% off, and 100% had the right sign. So rev-vdW-DF2 missed our pass mark (0.2 eV and 25%, with differences under 50% off and 85% right in sign). Trends between faces are barely tested. No measured case had a halogen, a precursor or a large ligand, or was on Mo or a compound.", "Against the 7 densest layers seen in vacuum on Ru and Rh, the mean absolute error was 0.10 of a layer (17% of the mean size) in rev-vdW-DF2, 0.14 (23%) in r²SCAN+rVV10, 0.10 (17%) in optB88-vdW and 0.08 (14%) in RPBE. Ours end where one more molecule binds by under 30 kT, partly at assumed temperatures, and Cl's and Br's were 56% and 31% too dense in rev-vdW-DF2, though slow sticking may limit the measured ones. Against 2 measured falls of binding with coverage on Ru, the mean absolute error was 0.18 eV (41% of the mean size) in rev-vdW-DF2, 0.15 (34%) in r²SCAN+rVV10, 0.18 (40%) in optB88-vdW and 0.07 (16%) in RPBE. So rev-vdW-DF2 met our pass mark (20% in the layers, and 0.2 eV and 50% in the falls). No measured case was of a large ligand, or on Mo or a compound.", "For 42 random fragments and faces, a search twice as long from another seed differed by 0.010 eV a copy on average over 216 counts (4% of their mean change with coverage), and 0.24 at worst, where no atom of the slab had moved by over 0.8 Å. Where one had, it was 0.037 eV a copy on average over 69 counts (11% of their mean change with coverage), and 0.23 at worst.", "In 54 random cases with no spin in the narrower cells, VASP's r²SCAN+rVV10 gave the changes in a copy's mean energy with coverage within 0.011 eV of this program's on average (2.4% of their mean size), and 0.05 eV at worst."], "search": "At each count the learned potential PET-MAD began 80 to 112 relaxations, of ordered and random arrangements and of changes to the lowest. Another learned potential also ranked the lowest, with short anneals. DFT relaxed up to 7 of each count, and a lower one may exist.", "reaction": "H2O(g) → OH* + 0.5 H2(g)", "how_to_read": "A further copy's energy is the mean for those added since the row before. Structures have z from the clean slab's highest atom. Distances between copies leave out H. Only the last listed copy vibrates, with everything else still, and it needn't be a typical one.", "clean_face_in_rev-vdW-DF2": {"sides_Å": [[12.02, 0.0], [-6.0, 10.42]], "repeats_of_its_smallest_cell": 7, "work_function_eV": 4.45, "highest_atoms_Å": "Si -1.30 7.20 -2.26; Si -4.73 10.17 -2.26; Si 2.13 4.22 -2.26; Si 2.99 8.68 -2.26; Si 5.56 1.24 -2.26; Si 6.42 5.71 -2.26; Si 9.86 2.73 -2.26; Si 0.45 9.17 -2.26; Si 3.02 1.73 -2.26; Si 3.88 6.20 -2.26; Si 10.75 0.25 -2.26; Si 7.31 3.22 -2.26; Si -3.84 7.69 -2.26; Si -0.41 4.71 -2.26; Mo -2.14 9.67 -2.31; Mo 0.43 2.23 -2.31; Mo 1.29 6.70 -2.31; Mo 8.16 0.74 -2.31; Mo 4.72 3.72 -2.31; Mo 5.58 8.19 -2.31; Mo -3.00 5.21 -2.31; Si -0.90 9.43 0.00; Si 1.68 1.99 0.00; Si 2.54 6.45 0.00; Si 9.40 0.50 0.00; Si 5.97 3.48 0.00; Si 6.83 7.94 0.00; Si -1.76 4.97 0.00; Si 0.04 6.94 0.00; Si -3.39 9.92 0.00; Si 3.48 3.96 0.00; Si 4.34 8.43 0.00; Si 6.91 0.99 0.00; Si 7.77 5.45 0.00; Si -0.82 2.48 0.00; Mo -2.57 7.44 -0.11; Mo 0.00 0.00 -0.11; Mo 0.86 4.46 -0.11; Mo 1.72 8.93 -0.11; Mo 4.29 1.49 -0.11; Mo 5.15 5.95 -0.11; Mo 8.59 2.98 -0.11"}, "layers": [{"copies": 1, "per_nm²": 0.8, "each_further_copy_eV": {"rev-vdW-DF2": -0.86, "r²SCAN+rVV10": -0.91, "optB88-vdW": -0.91, "RPBE": -0.41, "range": "0.50 eV, 65% of their mean size (0.05 eV without RPBE)", "signs": "agree"}, "in_rev-vdW-DF2": {"copies_by_their_bonds": {"O to 1 Mo and 1 Si": 1}, "bonds_to_the_slab_Å": {"O–Mo": "2.34", "O–Si": "1.79"}, "mean_bader_charge_e": -0.79, "work_function_eV": 4.37, "largest_move_of_a_slab_atom_Å": 0.19, "the_last_copy's_wavenumbers_cm-1": "218 234 471 646 831 3507", "structure_Å": "O 4.56 7.54 1.57; H 5.34 7.87 2.08"}}, {"copies": 3, "per_nm²": 2.4, "each_further_copy_eV": {"rev-vdW-DF2": -0.71, "r²SCAN+rVV10": -0.75, "optB88-vdW": -0.77, "RPBE": -0.28, "range": "0.49 eV, 78% of their mean size (0.06 eV without RPBE)", "signs": "agree"}, "mean_of_all_copies_eV": {"rev-vdW-DF2": -0.76, "r²SCAN+rVV10": -0.8, "optB88-vdW": -0.82, "RPBE": -0.33}, "in_rev-vdW-DF2": {"copies_by_their_bonds": {"O to 1 Mo and 1 Si": 3}, "bonds_to_the_slab_Å": {"O–Mo": "2.34 to 2.40", "O–Si": "1.79 to 1.80"}, "to_the_nearest_other_copy_Å": "3.43 to 4.56", "mean_bader_charge_e": -0.79, "work_function_eV": 4.24, "largest_move_of_a_slab_atom_Å": 0.23, "the_last_copy's_wavenumbers_cm-1": "211 214 473 634 802 3511", "structure_Å": "O 5.62 4.36 1.58; H 6.45 4.60 2.04; O 1.34 2.80 1.65; H 2.17 3.07 2.10; O 0.38 6.09 1.64; H -0.44 5.83 2.11"}}, {"copies": 7, "per_nm²": 5.6, "each_further_copy_eV": {"rev-vdW-DF2": -0.8, "r²SCAN+rVV10": -0.81, "optB88-vdW": -0.87, "RPBE": -0.34, "range": "0.53 eV, 75% of their mean size (0.07 eV without RPBE)", "signs": "agree"}, "mean_of_all_copies_eV": {"rev-vdW-DF2": -0.78, "r²SCAN+rVV10": -0.81, "optB88-vdW": -0.85, "RPBE": -0.33}, "in_rev-vdW-DF2": {"copies_by_their_bonds": {"O to 1 Mo and 1 Si": 4, "O to 1 Mo": 2, "O to 1 Si": 1}, "bonds_to_the_slab_Å": {"O–Mo": "2.13 to 2.41", "O–Si": "1.68 to 1.79"}, "to_the_nearest_other_copy_Å": "2.64 to 4.18", "mean_bader_charge_e": -0.73, "work_function_eV": 4.62, "largest_move_of_a_slab_atom_Å": 0.56, "the_last_copy_is_bonded": "O to 1 Mo and 1 Si", "the_last_copy's_wavenumbers_cm-1": "218 231 474 650 822 3520", "structure_Å": "O 4.87 6.55 1.99; H 4.69 5.75 2.53; O 6.49 8.70 1.59; H 5.82 8.13 2.07; O 3.41 3.90 2.23; H 2.45 3.95 2.49; O -0.44 1.72 1.54; H 0.15 2.40 2.00; O 0.77 4.00 2.07; H 0.21 4.62 2.58; O 2.29 7.25 1.53; H 3.21 7.26 1.94; O 7.40 1.73 1.55; H 8.00 1.20 2.11"}}, {"copies": 10, "per_nm²": 8.0, "each_further_copy_eV": {"rev-vdW-DF2": -0.58, "r²SCAN+rVV10": -0.62, "optB88-vdW": -0.65, "RPBE": -0.13, "range": "0.52 eV, 105% of their mean size (0.07 eV without RPBE)", "signs": "agree"}, "mean_of_all_copies_eV": {"rev-vdW-DF2": -0.72, "r²SCAN+rVV10": -0.75, "optB88-vdW": -0.79, "RPBE": -0.27}, "in_rev-vdW-DF2": {"copies_by_their_bonds": {"O to 1 Mo and 1 Si": 5, "O to 1 Mo": 3, "O to 1 Si": 2}, "bonds_to_the_slab_Å": {"O–Mo": "2.06 to 2.44", "O–Si": "1.68 to 1.77"}, "to_the_nearest_other_copy_Å": "2.54 to 2.72", "mean_bader_charge_e": -0.72, "work_function_eV": 4.75, "largest_move_of_a_slab_atom_Å": 0.51, "the_last_copy_is_bonded": "O to 1 Mo and 1 Si", "the_last_copy's_wavenumbers_cm-1": "258 323 514 972 1142 2929", "structure_Å": "O 5.22 6.36 2.05; H 5.64 5.65 2.56; O 9.44 0.26 2.00; H 10.22 0.73 2.36; O -2.50 7.87 2.01; H -3.39 7.94 2.40; O 6.48 8.64 1.56; H 5.86 7.99 2.01; O 3.70 3.15 1.55; H 2.79 3.14 1.98; O -0.35 1.73 1.58; H 0.28 2.43 2.01; O 1.10 3.79 2.00; H 1.08 4.55 2.62; O 2.56 6.59 2.18; H 3.53 6.53 2.45; O -1.25 10.15 1.56; H -1.85 9.49 2.03; O 7.51 1.83 1.50; H 8.17 1.27 2.02"}}, {"copies": 14, "per_nm²": 11.2, "each_further_copy_eV": {"rev-vdW-DF2": -0.64, "r²SCAN+rVV10": -0.7, "optB88-vdW": -0.74, "RPBE": -0.09, "range": "0.65 eV, 120% of their mean size (0.10 eV without RPBE)", "signs": "agree"}, "mean_of_all_copies_eV": {"rev-vdW-DF2": -0.7, "r²SCAN+rVV10": -0.74, "optB88-vdW": -0.77, "RPBE": -0.22}, "in_rev-vdW-DF2": {"copies_by_their_bonds": {"O to 1 Mo and 1 Si": 7, "O to 1 Si": 4, "O to 1 Mo": 3}, "bonds_to_the_slab_Å": {"O–Mo": "2.07 to 2.37", "O–Si": "1.68 to 1.82"}, "to_the_nearest_other_copy_Å": "2.51 to 2.90", "mean_bader_charge_e": -0.72, "work_function_eV": 4.82, "largest_move_of_a_slab_atom_Å": 0.63, "the_last_copy_is_bonded": "O to 1 Mo", "the_last_copy's_wavenumbers_cm-1": "174 228 434 605 839 3602", "structure_Å": "O -0.91 9.21 1.90; H -0.17 8.69 2.28; O -1.40 5.04 2.22; H -2.31 4.99 2.59; O 7.30 7.87 1.97; H 6.67 7.18 2.35; O -2.93 10.65 1.51; H -2.36 10.08 2.09; O 8.02 4.61 1.57; H 7.11 4.64 1.99; O 5.58 5.86 1.99; H 4.72 5.80 2.46; O 2.73 6.27 2.30; H 2.21 5.47 2.56; O 5.96 1.32 1.64; H 5.75 0.47 2.12; O 1.10 3.86 2.02; H 0.35 4.29 2.49; O 4.88 9.08 1.45; H 4.06 9.32 1.97; O -0.44 1.84 1.45; H 0.27 2.45 1.88; O 9.02 1.39 1.53; H 9.89 1.63 1.94; O 3.72 3.13 1.50; H 2.85 3.06 1.99; O 2.10 9.18 2.00; H 2.04 10.11 2.30"}}, {"copies": 15, "per_nm²": 12.0, "each_further_copy_eV": {"rev-vdW-DF2": -0.14, "r²SCAN+rVV10": -0.16, "optB88-vdW": -0.11, "RPBE": 0.58, "range": "0.74 eV, 299% of their mean size (0.05 eV without RPBE)", "signs": "differ, but only by RPBE's"}, "mean_of_all_copies_eV": {"rev-vdW-DF2": -0.66, "r²SCAN+rVV10": -0.7, "optB88-vdW": -0.73, "RPBE": -0.17}, "in_rev-vdW-DF2": {"copies_by_their_bonds": {"O to 1 Mo and 1 Si": 7, "O to 1 Mo": 4, "O to 1 Si": 4}, "bonds_to_the_slab_Å": {"O–Mo": "1.96 to 2.41", "O–Si": "1.71 to 1.79"}, "to_the_nearest_other_copy_Å": "2.43 to 2.96", "mean_bader_charge_e": -0.71, "work_function_eV": 4.92, "largest_move_of_a_slab_atom_Å": 0.58, "the_last_copy_is_bonded": "O to 1 Mo", "the_last_copy's_wavenumbers_cm-1": "226 283 405 726 897 3497", "structure_Å": "O 3.70 3.19 1.49; H 2.78 3.18 1.94; O -2.75 7.67 1.92; H -1.92 7.50 2.42; O 9.01 1.18 1.48; H 8.43 0.56 2.02; O 6.41 8.77 1.59; H 7.19 8.95 2.16; O 1.13 3.67 1.96; H 0.80 4.32 2.61; O 2.64 6.49 2.20; H 3.60 6.25 2.43; O 3.09 0.26 1.49; H 3.72 -0.30 2.04; O 6.04 1.44 1.55; H 5.77 0.61 2.05; O 5.21 6.11 2.07; H 5.46 7.03 2.30; O 9.74 4.18 1.44; H 9.03 4.66 1.99; O -0.74 9.50 1.96; H 0.20 9.22 2.26; O 7.66 5.36 1.89; H 6.72 5.52 2.24; O -0.14 6.73 2.26; H 0.74 6.69 2.70; O -0.32 1.68 1.42; H 0.33 2.37 1.87; O 1.79 9.22 2.02; H 2.25 8.46 2.43"}}, {"copies": 16, "per_nm²": 12.8, "each_further_copy_eV": {"rev-vdW-DF2": -0.76, "r²SCAN+rVV10": -0.73, "optB88-vdW": -0.78, "RPBE": -0.01, "range": "0.77 eV, 135% of their mean size (0.05 eV without RPBE)", "signs": "too near zero to tell"}, "mean_of_all_copies_eV": {"rev-vdW-DF2": -0.67, "r²SCAN+rVV10": -0.7, "optB88-vdW": -0.73, "RPBE": -0.16}, "in_rev-vdW-DF2": {"copies_by_their_bonds": {"O to 1 Mo and 1 Si": 7, "O to 1 Si": 5, "O to 1 Mo": 4}, "bonds_to_the_slab_Å": {"O–Mo": "2.00 to 2.35", "O–Si": "1.70 to 1.84"}, "to_the_nearest_other_copy_Å": "2.39 to 2.60", "mean_bader_charge_e": -0.71, "work_function_eV": 5.15, "largest_move_of_a_slab_atom_Å": 0.53, "the_last_copy_is_bonded": "O to 1 Mo and 1 Si", "the_last_copy's_wavenumbers_cm-1": "286 322 509 932 1095 3066", "structure_Å": "O 9.51 0.46 2.12; H 10.52 0.53 2.37; O 1.78 8.77 2.07; H 2.41 9.44 2.42; O 4.42 1.56 1.94; H 4.85 0.79 2.38; O 9.63 4.16 1.51; H 8.94 4.64 2.08; O -0.74 9.39 2.21; H 0.22 9.15 2.42; O -0.27 3.09 1.25; H -1.01 3.55 1.76; O -0.04 0.45 2.04; H 0.61 1.11 2.38; O 7.65 5.53 2.17; H 8.18 6.35 2.41; O 2.44 6.32 1.91; H 2.38 7.30 2.23; O 4.64 7.54 1.41; H 5.48 7.90 1.84; O 1.93 2.16 2.06; H 2.88 1.94 2.33; O 4.23 4.52 1.46; H 3.66 5.15 2.01; O -5.20 8.52 1.38; H -4.27 8.42 1.83; O 0.06 5.99 1.45; H 0.94 6.11 1.97; O -2.89 7.63 1.99; H -2.17 8.12 2.45; O 7.45 1.84 1.52; H 8.14 1.40 2.10"}}, {"copies": 17, "per_nm²": 13.6, "each_further_copy_eV": {"rev-vdW-DF2": 0.51, "r²SCAN+rVV10": 0.43, "optB88-vdW": 0.47, "RPBE": 1.14, "range": "0.71 eV, 111% of their mean size (0.08 eV without RPBE)", "signs": "agree"}, "mean_of_all_copies_eV": {"rev-vdW-DF2": -0.6, "r²SCAN+rVV10": -0.63, "optB88-vdW": -0.66, "RPBE": -0.08}, "in_rev-vdW-DF2": {"copies_by_their_bonds": {"O to 1 Mo and 1 Si": 7, "O to 1 Si": 6, "O to 1 Mo": 4}, "bonds_to_the_slab_Å": {"O–Mo": "1.95 to 2.36", "O–Si": "1.69 to 1.80"}, "to_the_nearest_other_copy_Å": "2.40 to 2.60", "mean_bader_charge_e": -0.7, "work_function_eV": 5.17, "largest_move_of_a_slab_atom_Å": 0.57, "the_last_copy_is_bonded": "O to 1 Mo and 1 Si", "the_last_copy's_wavenumbers_cm-1": "291 385 557 1082 1186 2314", "structure_Å": "O 1.72 1.81 1.99; H 1.66 2.77 2.32; O -1.64 4.93 1.99; H -1.20 5.78 2.24; O 3.87 3.12 1.41; H 4.67 3.34 1.99; O -0.76 7.28 1.60; H -0.20 8.05 1.98; O 5.17 5.93 1.86; H 5.77 5.26 2.27; O 1.21 8.93 2.00; H 1.70 8.15 2.36; O 4.23 8.39 2.03; H 4.08 7.48 2.37; O 8.56 2.95 1.94; H 8.87 2.10 2.37; O -3.75 6.19 1.50; H -3.09 5.60 2.00; O 6.20 3.55 1.99; H 7.16 3.25 2.25; O 4.93 0.01 1.45; H 5.77 0.03 1.97; O -3.11 9.13 1.36; H -3.99 8.95 1.82; O 9.13 0.44 2.24; H 8.47 -0.26 2.48; O 6.52 8.77 1.44; H 5.63 8.54 1.95; O 1.03 4.29 2.03; H 0.12 4.31 2.39; O 2.41 6.46 2.08; H 1.90 5.62 2.33; O 11.41 1.45 1.42; H 12.31 1.58 1.95"}}, {"copies": 21, "per_nm²": 16.8, "each_further_copy_eV": {"rev-vdW-DF2": 0.84, "r²SCAN+rVV10": 0.77, "optB88-vdW": 0.77, "RPBE": 1.59, "range": "0.82 eV, 83% of their mean size (0.07 eV without RPBE)", "signs": "agree"}, "mean_of_all_copies_eV": {"rev-vdW-DF2": -0.33, "r²SCAN+rVV10": -0.37, "optB88-vdW": -0.39, "RPBE": 0.24}, "in_rev-vdW-DF2": {"copies_by_their_bonds": {"O to 1 Si": 12, "O to 1 Mo": 7, "O to 1 Mo and 1 Si": 2}, "bonds_to_the_slab_Å": {"O–Mo": "1.89 to 2.24", "O–Si": "1.66 to 1.73"}, "to_the_nearest_other_copy_Å": "2.36 to 2.58", "mean_bader_charge_e": -0.66, "work_function_eV": 5.55, "largest_move_of_a_slab_atom_Å": 0.49, "the_last_copy_is_bonded": "O to 1 Si", "the_last_copy's_wavenumbers_cm-1": "282 360 652 770 1115 2901", "structure_Å": "O 6.79 1.10 1.99; H 7.47 1.78 2.24; O 8.58 2.98 1.73; H 9.49 2.78 2.12; O 1.77 9.04 1.86; H 2.12 8.20 2.27; O 0.16 0.25 2.03; H 0.76 0.96 2.39; O -0.87 2.59 1.99; H -0.47 3.45 2.27; O 4.70 8.95 1.26; H 5.46 8.57 1.84; O 5.97 3.63 1.71; H 6.68 4.29 2.01; O 6.90 8.07 1.84; H 7.62 8.68 2.14; O 2.67 6.67 2.15; H 3.62 6.47 2.41; O -0.85 9.46 1.84; H 0.07 9.48 2.23; O 1.87 2.18 2.10; H 2.83 1.93 2.31; O -1.83 5.03 1.75; H -1.27 5.77 2.12; O 7.73 5.44 1.74; H 8.68 5.28 2.04; O 0.92 4.56 1.89; H 1.48 3.83 2.26; O 4.30 1.70 1.78; H 5.21 1.58 2.18; O -0.05 6.89 2.07; H 0.55 6.16 2.38; O -3.34 9.98 1.75; H -2.40 9.88 2.07; O 5.20 6.27 1.99; H 6.01 6.73 2.32; O 3.83 4.51 1.21; H 4.66 4.08 1.72; O -2.56 7.55 1.72; H -1.72 7.75 2.19; O 3.34 11.00 1.64; H 2.84 10.20 2.00"}}], "denser_layers": "With 22 copies PET-MAD's relaxations left no such layer: two copies came within bonding distance (32 starts). DFT didn't try that count. So the last row is where the search ended, and a real layer may saturate before or after it.", "unevenness": "In rev-vdW-DF2 these counts lie above patches of a thinner and a denser layer: 15 (0.31 eV a cell). Either the copies gather into islands, or the cell or the search missed a lower arrangement.", "lower_structures": ["In rev-vdW-DF2, with 10 in the cell, a start in which two copies came within bonding distance ended 0.49 eV a cell lower, so that layer is at best metastable.", "In rev-vdW-DF2, with 14 in the cell, a start in which two copies came within bonding distance ended 1.77 eV a cell lower, so that layer is at best metastable.", "In rev-vdW-DF2, with 15 in the cell, a start in which two copies came within bonding distance ended 2.10 eV a cell lower, so that layer is at best metastable.", "In rev-vdW-DF2, with 16 in the cell, a start in which two copies came within bonding distance ended 1.20 eV a cell lower, so that layer is at best metastable.", "In rev-vdW-DF2, with 17 in the cell, a start in which two copies came within bonding distance ended 1.30 eV a cell lower, so that layer is at best metastable.", "In rev-vdW-DF2, with 21 in the cell, a start in which two copies came within bonding distance ended 7.94 eV a cell lower, so that layer is at best metastable."], "whether_the_methods_agree_on_further_copies": {"margin_eV": 0.05, "on_each_member's_sign": {"agree": 7, "disagree": 1, "too_close_to_tell": 1}, "on_each_pair's_order": {"agree": 29, "disagree": 2, "too_close_to_tell": 5}}, "run_times": ["a search for a fragment's layers with the learned potential PET-MAD (140 atoms): 7,110 s on 16 vCPUs (Intel Xeon).", "anneals by molecular dynamics, and relaxations with a learned potential, and not DFT, 9 runs (86 to 126 atoms): 116 to 156 s each on one shared H100.", "relaxations with a learned potential, and not DFT, 9 runs (86 to 126 atoms): 1 to 6 s each on one shared H100.", "rev-vdW-DF2 relaxation of a slab in our DFT code, 49 runs (84 to 126 atoms): 23 to 990 s each on 16 vCPUs (AMD EPYC, Intel Xeon).", "rev-vdW-DF2 single point on a slab in our DFT code, with a search for lower electronic states, 11 runs (84 to 126 atoms): 35 to 983 s each on 16 vCPUs (AMD EPYC, Intel Xeon).", "r²SCAN+rVV10 single point on a slab in our DFT code, with a search for lower electronic states, 10 runs (84 to 126 atoms): 96 to 394 s each on 16 vCPUs (AMD EPYC, Intel Xeon).", "optB88-vdW single point on a slab in our DFT code, with a search for lower electronic states, 10 runs (84 to 126 atoms): 37 to 274 s each on 16 vCPUs (AMD EPYC, Intel Xeon).", "RPBE single point on a slab in our DFT code, with a search for lower electronic states, 10 runs (84 to 126 atoms): 38 to 200 s each on 16 vCPUs (AMD EPYC, Intel Xeon).", "rev-vdW-DF2 force constants of an adsorbate by finite differences in our DFT code, 9 runs (86 to 126 atoms): 140 to 665 s each on 16 vCPUs (AMD EPYC, Intel Xeon)."]}